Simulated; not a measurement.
{"formula": "Sr2PtO3", "space_group": "Immm", "property": "spin–orbit splittings at the band edges", "method": {"name": "r²SCAN with spin–orbit coupling", "program": "dft", "known_error": "In our tests on 11 semiconductors with no atom heavier than tellurium, r²SCAN's split-off energies were typically 5% under the measured ones (in Carrier and Wei, arXiv:cond-mat/0403409), while its gaps are usually too narrow, and its spin splittings have had only one test against measurement (Sakano et al., arXiv:1205.3005)."}, "notes": ["The bands, and so the gap, were made self-consistent with spin–orbit coupling, with no atom moved.", "The crystal has an inversion, which with time reversal keeps every level twofold, so no band's spins are split.", "Coordinates of k are in the reciprocal axes of the conventional cell."], "caution": "The crystal's structure or ground state is in some doubt; see the notes after the results.", "values": {"r²SCAN_gap_without_the_coupling_eV": 0.72, "r²SCAN_gap_with_the_coupling_eV": 0.65, "valence_top_at": "zone-boundary point k = (0.5, 0.5, 0)", "conduction_bottom_at": "Γ", "valence_spin_splitting_meV": 0, "valence_spin_splitting_coefficient_α_eV_Å": 0, "conduction_spin_splitting_meV": 0, "conduction_spin_splitting_coefficient_α_eV_Å": 0}, "structure": {"cell": {"a": 3.579, "b": 4.001, "c": 12.78}, "sites": [["Sr", "4i", 0, 0, 0.3532], ["Pt", "2a", 0, 0, 0], ["O", "2d", 0.5, 0, 0.5], ["O", "4i", 0, 0, 0.1611]], "relaxed_in": "r²SCAN", "starting_structure": "a calculated one, made by putting other elements into a structure from the Materials Project or the Crystallography Open Database and relaxing it with the learned potential PET-OMat"}, "ground_state": {"method": "r²SCAN", "program": "dft", "energy_above_hull_meV_per_atom": 22, "magnetic_order": "none"}, "notes_on_the_results": {"notes": ["Without the coupling, neither edge is a threefold level that lies clear of the other bands, so no split-off energy is given.", "The remaining notes are on the crystal's structure and ground state.", "The crystal's relaxation began in space group Imm2 with 6 atoms in the primitive cell, and ended within 0.03 Å of the higher symmetry of space group Immm.", "In our tests on compounds of Rh, Ir, Pd, Pt or Au with oxygen or a halogen, so narrow a gap in r²SCAN was typically 45 to 65% narrower than HSE06's, which may itself be too wide."]}, "run_times": {"this_property": ["r²SCAN+SOC single point with band energies (6 atoms, 200 k-points, with a search for the band edges over many further k-points): 12 s on 16 vCPUs (AMD EPYC)."]}}